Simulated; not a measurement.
{"material": "Tl(0001) on MoB₂(01−12) (rhombohedral MoB₂ structure)", "family": "metal films on borides", "design": {"metal": "Tl(0001)", "substrate": "MoB2(01-12)"}, "interface": "Tl(0001) on MoB₂(01−12) (rhombohedral MoB₂ structure)", "metal_structure": "hcp", "model": "A clean film on a clean face, at 0 K. It is strained to a common cell with at least six of its atoms to a layer, and never to a smaller one or a multiple of that, even where the two lattices match, so it usually meets the face at many different sites. The work of adhesion is the work to part them, or twice the metal's surface energy if that is less. The contact angle follows from it by the Young–Dupré equation.", "method": "r²SCAN+rVV10 with PAW at 450 eV, in the DFT code. The learned potential PET-MAD searched for the face's reconstruction and the film's placing, and DFT relaxed the lowest that it found, with the ceramic's lower half held and the film's outer layers rigid. There is no dipole correction. Each material's crystal and surface energy, and an insulator's band edges, were calculated once beforehand, and aren't among this design's timed runs.", "check_against_measurements": {"summary": "The work of adhesion was compared with published wetting, mostly read at second hand (Samsonov 1973, Passerone 2006 and 2007, and others). Nearly all is of liquid drops, whose works were divided by 0.78, the median ratio of the liquids' measured tensions to the calculated surface energies. On 18 pairs, changes were 1.21 J/m² off, against 1.36 for predicting none. All 18 were calculated to wet fully, though 13 were measured at over 90°, perhaps on oxidised faces. Each value is then twice the metal's surface energy, whatever the substrate. With one disputed pair, Cu on TiB₂, the method is no better than predicting no change. The height is unchecked. Those pairs are all on TiB₂, ZrB₂ and HfB₂, so the other borides are unchecked, as are films of Sb, Bi and compounds.", "properties": {"work of adhesion": {"bar": "missed, with an error in a change of 1.21 J/m² where at most 0.45 was allowed, and 55% of signs right where 80% were needed", "least_change_taken_as_resolved": "1.3 J/m²"}}}, "work_of_adhesion_J_per_m2": 0.94, "work_to_part_J_per_m2": 1.88, "work_to_part_before_sides_relax_J_per_m2": 2.11, "work_to_part_by_PET_MAD_J_per_m2": 1.32, "contact_angle_degrees": 0, "metal_surface_energy_J_per_m2": 0.47, "ceramic_surface_energy_mean_of_both_faces_J_per_m2": 3.27, "first_layer_above_highest_ceramic_atom_angstrom": 2.04, "first_layer_to_nearest_ceramic_atom": {"Tl–Mo": {"least_angstrom": 2.82, "mean_angstrom": 3.07}, "Tl–B": {"least_angstrom": 2.52, "mean_angstrom": 2.89}}, "in_the_top_angstrom_of_a_cell_of_the_bare_face": "1 Mo and 4 B", "area_angstrom2": 129.4, "film_principal_strains": [0.049, -0.0253], "angle_as_laid_between_film_shortest_in_plane_bond_and_face_shortest_repeat_degrees": 20.1, "k_mesh": [3, 2, 1], "crystals": ["MoB₂ is indexed in R-3m, with a = 3.010 Å, c = 20.848 Å, as DFT relaxed it. It started from the Materials Project's entry mp-2331, which PET-MAD relaxed first."], "structure_relaxed_by_PET_MAD": {"cell_angstrom": [[-9.029, 0.0, 0.0], [-3.01, -14.327, 0.0], [0.0, 0.0, 30.693]], "elements": ["Mo", "Mo", "Mo", "Mo", "Mo", "Mo", "B", "B", "B", "B", "B", "B", "B", "B", "B", "B", "B", "B", "B", "B", "B", "B", "B", "B", "B", "B", "B", "B", "B", "B", "Mo", "Mo", "Mo", "Mo", "Mo", "Mo", "Mo", "Mo", "Mo", "Mo", "Mo", "Mo", "B", "B", "B", "B", "B", "B", "B", "B", "B", "B", "B", "B", "B", "B", "B", "B", "B", "B", "B", "B", "B", "B", "B", "B", "Mo", "Mo", "Mo", "Mo", "Mo", "Mo", "Mo", "Mo", "Mo", "Mo", "Mo", "Mo", "B", "B", "B", "B", "B", "B", "B", "B", "B", "B", "B", "B", "B", "B", "B", "B", "B", "B", "B", "B", "B", "B", "B", "B", "Mo", "Mo", "Mo", "Mo", "Mo", "Mo", "Mo", "Mo", "Mo", "Mo", "Mo", "Mo", "B", "B", "B", "B", "B", "B", "B", "B", "B", "B", "B", "B", "B", "B", "B", "B", "B", "B", "B", "B", "B", "B", "B", "B", "Mo", "Mo", "Mo", "Mo", "Mo", "Mo", "Tl", "Tl", "Tl", "Tl", "Tl", "Tl", "Tl", "Tl", "Tl", "Tl", "Tl", "Tl", "Tl", "Tl", "Tl", "Tl", "Tl", "Tl", "Tl", "Tl", "Tl", "Tl", "Tl", "Tl", "Tl", "Tl", "Tl", "Tl", "Tl", "Tl", "Tl", "Tl", "Tl", "Tl", "Tl", "Tl", "Tl", "Tl", "Tl", "Tl", "Tl", "Tl", "Tl", "Tl", "Tl", "Tl", "Tl", "Tl"], "positions_angstrom": [[-7.524, -0.829, 5.5], [-4.514, -0.829, 5.5], [-7.524, -7.993, 5.5], [-1.504, -0.829, 5.5], [-4.514, -7.993, 5.5], [-10.533, -7.993, 5.5], [-9.029, -6.338, 5.688], [-6.019, -6.338, 5.688], [-9.029, -13.501, 5.688], [-3.009, -6.338, 5.688], [-6.019, -13.501, 5.688], [-3.009, -13.501, 5.688], [-7.523, -2.953, 6.178], [-4.514, -2.953, 6.178], [-7.523, -10.116, 6.178], [-1.504, -2.953, 6.178], [-4.514, -10.116, 6.178], [-10.533, -10.116, 6.178], [-9.028, -2.216, 6.463], [-6.018, -2.216, 6.463], [-9.028, -9.379, 6.463], [-3.009, -2.216, 6.463], [-6.018, -9.379, 6.463], [-3.009, -9.379, 6.463], [-7.524, -5.964, 6.361], [-4.514, -5.964, 6.361], [-7.524, -13.128, 6.361], [-1.505, -5.964, 6.361], [-4.514, -13.128, 6.361], [-10.533, -13.128, 6.361], [-9.028, -4.379, 7.095], [-6.019, -4.379, 7.095], [-9.028, -11.542, 7.095], [-3.009, -4.379, 7.095], [-6.019, -11.542, 7.095], [-3.009, -11.542, 7.095], [-9.028, -0.249, 7.822], [-6.019, -0.249, 7.822], [-9.028, -7.413, 7.822], [-3.009, -0.249, 7.822], [-6.019, -7.413, 7.822], [-3.009, -7.413, 7.822], [-7.524, -5.731, 8.251], [-4.514, -5.731, 8.251], [-7.524, -12.895, 8.251], [-1.505, -5.731, 8.251], [-4.514, -12.895, 8.251], [-10.533, -12.895, 8.251], [-9.028, -2.383, 8.394], [-6.019, -2.383, 8.394], [-9.028, -9.546, 8.394], [-3.009, -2.383, 8.394], [-6.019, -9.546, 8.394], [-3.009, -9.546, 8.394], [-7.524, -1.586, 9.05], [-4.514, -1.586, 9.05], [-7.524, -8.75, 9.05], [-1.505, -1.586, 9.05], [-4.514, -8.75, 9.05], [-10.533, -8.75, 9.05], [-9.029, -5.473, 9.107], [-6.019, -5.473, 9.107], [-9.029, -12.636, 9.107], [-3.009, -5.473, 9.107], [-6.019, -12.636, 9.107], [-3.009, -12.636, 9.107], [-7.524, -3.739, 9.582], [-4.514, -3.739, 9.582], [-7.524, -10.902, 9.582], [-1.505, -3.739, 9.582], [-4.514, -10.902, 9.582], [-10.534, -10.902, 9.582], [-7.523, -6.773, 10.388], [-4.515, -6.773, 10.388], [-7.522, -13.936, 10.39], [-1.504, -6.774, 10.387], [-4.514, -13.936, 10.39], [-10.532, -13.935, 10.391], [-9.028, -5.063, 10.833], [-6.02, -5.06, 10.832], [-9.03, -12.226, 10.834], [-3.008, -5.062, 10.831], [-6.019, -12.225, 10.836], [-3.011, -12.226, 10.836], [-7.521, -1.777, 10.899], [-4.512, -1.777, 10.898], [-7.526, -8.94, 10.899], [-1.502, -1.777, 10.897], [-4.516, -8.942, 10.897], [-10.535, -8.942, 10.896], [-9.026, -0.962, 11.567], [-6.017, -0.96, 11.568], [-9.03, -8.126, 11.561], [-3.008, -0.961, 11.565], [-6.021, -8.125, 11.566], [-3.011, -8.126, 11.556], [-7.524, -4.798, 11.684], [-4.513, -4.798, 11.681], [-7.525, -11.964, 11.685], [-1.502, -4.802, 11.684], [-4.516, -11.964, 11.69], [-10.535, -11.965, 11.688], [-9.025, -3.11, 12.108], [-6.014, -3.107, 12.108], [-9.033, -10.274, 12.11], [-3.003, -3.109, 12.105], [-6.023, -10.272, 12.113], [-3.013, -10.274, 12.108], [-9.023, -6.147, 12.895], [-6.018, -6.147, 12.879], [-9.025, -13.31, 12.891], [-3.011, -6.15, 12.882], [-6.018, -13.313, 12.894], [-3.006, -13.312, 12.888], [-7.523, -4.496, 13.493], [-4.508, -4.514, 13.493], [-7.528, -11.661, 13.489], [-1.498, -4.514, 13.501], [-4.52, -11.681, 13.51], [-10.537, -11.666, 13.507], [-9.018, -1.16, 13.456], [-6.024, -1.158, 13.45], [-9.038, -8.331, 13.438], [-2.992, -1.163, 13.453], [-6.023, -8.314, 13.456], [-3.022, -8.324, 13.422], [-7.519, -0.408, 13.91], [-4.508, -0.42, 13.862], [-7.527, -7.574, 13.868], [-1.492, -0.4, 13.897], [-4.523, -7.557, 13.887], [-10.544, -7.571, 13.873], [-9.025, -4.161, 14.199], [-6.014, -4.161, 14.187], [-9.035, -11.323, 14.201], [-3.003, -4.177, 14.184], [-6.022, -11.317, 14.199], [-3.016, -11.327, 14.206], [-7.515, -2.506, 14.56], [-4.496, -2.512, 14.552], [-7.536, -9.663, 14.561], [-1.496, -2.51, 14.547], [-4.518, -9.661, 14.542], [-10.546, -9.656, 14.547], [-10.741, -13.501, 16.138], [-16.381, -12.392, 16.427], [-12.778, -11.081, 16.988], [-11.753, -17.253, 17.091], [-17.586, -15.862, 17.002], [-14.253, -14.73, 16.549], [-11.999, -20.963, 16.168], [-17.972, -19.55, 16.536], [-14.919, -18.223, 16.925], [-12.53, -24.22, 17.187], [-18.289, -23.019, 16.967], [-15.186, -21.766, 16.309], [-12.664, -13.26, 19.479], [-9.381, -12.106, 19.611], [-15.16, -10.902, 19.661], [-13.515, -16.794, 19.73], [-10.245, -15.567, 19.695], [-15.914, -14.458, 19.575], [-14.063, -20.419, 19.326], [-10.882, -19.206, 19.582], [-16.762, -18.009, 19.677], [-14.828, -23.924, 19.752], [-11.467, -22.7, 19.754], [-17.249, -21.563, 19.628], [-10.293, -13.712, 22.435], [-16.061, -12.518, 22.435], [-12.801, -11.324, 22.435], [-11.045, -17.294, 22.435], [-16.814, -16.1, 22.435], [-13.553, -14.906, 22.435], [-11.798, -20.875, 22.435], [-17.566, -19.682, 22.435], [-14.306, -18.488, 22.435], [-12.55, -24.457, 22.435], [-18.318, -23.263, 22.435], [-15.058, -22.069, 22.435], [-12.216, -13.314, 25.193], [-8.955, -12.12, 25.193], [-14.724, -10.926, 25.193], [-12.968, -16.896, 25.193], [-9.708, -15.702, 25.193], [-15.476, -14.508, 25.193], [-13.72, -20.477, 25.193], [-10.46, -19.284, 25.193], [-16.228, -18.09, 25.193], [-14.473, -24.059, 25.193], [-11.212, -22.865, 25.193], [-16.981, -21.671, 25.193]]}, "structure_relaxed_by_DFT": {"cell_angstrom": [[-9.029, 0.0, 0.0], [-3.01, -14.327, 0.0], [0.0, 0.0, 30.693]], "elements": ["Mo", "Mo", "Mo", "Mo", "Mo", "Mo", "B", "B", "B", "B", "B", "B", "B", "B", "B", "B", "B", "B", "B", "B", "B", "B", "B", "B", "B", "B", "B", "B", "B", "B", "Mo", "Mo", "Mo", "Mo", "Mo", "Mo", "Mo", "Mo", "Mo", "Mo", "Mo", "Mo", "B", "B", "B", "B", "B", "B", "B", "B", "B", "B", "B", "B", "B", "B", "B", "B", "B", "B", "B", "B", "B", "B", "B", "B", "Mo", "Mo", "Mo", "Mo", "Mo", "Mo", "Mo", "Mo", "Mo", "Mo", "Mo", "Mo", "B", "B", "B", "B", "B", "B", "B", "B", "B", "B", "B", "B", "B", "B", "B", "B", "B", "B", "B", "B", "B", "B", "B", "B", "Mo", "Mo", "Mo", "Mo", "Mo", "Mo", "Mo", "Mo", "Mo", "Mo", "Mo", "Mo", "B", "B", "B", "B", "B", "B", "B", "B", "B", "B", "B", "B", "B", "B", "B", "B", "B", "B", "B", "B", "B", "B", "B", "B", "Mo", "Mo", "Mo", "Mo", "Mo", "Mo", "Tl", "Tl", "Tl", "Tl", "Tl", "Tl", "Tl", "Tl", "Tl", "Tl", "Tl", "Tl", "Tl", "Tl", "Tl", "Tl", "Tl", "Tl", "Tl", "Tl", "Tl", "Tl", "Tl", "Tl", "Tl", "Tl", "Tl", "Tl", "Tl", "Tl", "Tl", "Tl", "Tl", "Tl", "Tl", "Tl", "Tl", "Tl", "Tl", "Tl", "Tl", "Tl", "Tl", "Tl", "Tl", "Tl", "Tl", "Tl"], "positions_angstrom": [[-7.524, -0.829, 5.5], [-4.514, -0.829, 5.5], [-7.524, -7.993, 5.5], [-1.504, -0.829, 5.5], [-4.514, -7.993, 5.5], [-10.533, -7.993, 5.5], [-9.029, -6.338, 5.688], [-6.019, -6.338, 5.688], [-9.029, -13.501, 5.688], [-3.009, -6.338, 5.688], [-6.019, -13.501, 5.688], [-3.009, -13.501, 5.688], [-7.523, -2.953, 6.178], [-4.514, -2.953, 6.178], [-7.523, -10.116, 6.178], [-1.504, -2.953, 6.178], [-4.514, -10.116, 6.178], [-10.533, -10.116, 6.178], [-9.028, -2.216, 6.463], [-6.018, -2.216, 6.463], [-9.028, -9.379, 6.463], [-3.009, -2.216, 6.463], [-6.018, -9.379, 6.463], [-3.009, -9.379, 6.463], [-7.524, -5.964, 6.361], [-4.514, -5.964, 6.361], [-7.524, -13.128, 6.361], [-1.505, -5.964, 6.361], [-4.514, -13.128, 6.361], [-10.533, -13.128, 6.361], [-9.028, -4.379, 7.095], [-6.019, -4.379, 7.095], [-9.028, -11.542, 7.095], [-3.009, -4.379, 7.095], [-6.019, -11.542, 7.095], [-3.009, -11.542, 7.095], [-9.028, -0.249, 7.822], [-6.019, -0.249, 7.822], [-9.028, -7.413, 7.822], [-3.009, -0.249, 7.822], [-6.019, -7.413, 7.822], [-3.009, -7.413, 7.822], [-7.524, -5.731, 8.251], [-4.514, -5.731, 8.251], [-7.524, -12.895, 8.251], [-1.505, -5.731, 8.251], [-4.514, -12.895, 8.251], [-10.533, -12.895, 8.251], [-9.028, -2.383, 8.394], [-6.019, -2.383, 8.394], [-9.028, -9.546, 8.394], [-3.009, -2.383, 8.394], [-6.019, -9.546, 8.394], [-3.009, -9.546, 8.394], [-7.524, -1.586, 9.05], [-4.514, -1.586, 9.05], [-7.524, -8.75, 9.05], [-1.505, -1.586, 9.05], [-4.514, -8.75, 9.05], [-10.533, -8.75, 9.05], [-9.029, -5.473, 9.107], [-6.019, -5.473, 9.107], [-9.029, -12.636, 9.107], [-3.009, -5.473, 9.107], [-6.019, -12.636, 9.107], [-3.009, -12.636, 9.107], [-7.524, -3.739, 9.582], [-4.514, -3.739, 9.582], [-7.524, -10.902, 9.582], [-1.505, -3.739, 9.582], [-4.514, -10.902, 9.582], [-10.534, -10.902, 9.582], [-7.521, -6.78, 10.394], [-4.514, -6.78, 10.394], [-7.521, -13.941, 10.396], [-1.503, -6.78, 10.394], [-4.514, -13.942, 10.398], [-10.531, -13.943, 10.396], [-9.027, -5.054, 10.819], [-6.017, -5.055, 10.82], [-9.028, -12.222, 10.823], [-3.008, -5.055, 10.818], [-6.018, -12.219, 10.825], [-3.01, -12.222, 10.824], [-7.519, -1.775, 10.892], [-4.51, -1.777, 10.888], [-7.523, -8.942, 10.889], [-1.501, -1.776, 10.888], [-4.518, -8.943, 10.885], [-10.535, -8.942, 10.883], [-9.028, -0.977, 11.562], [-6.013, -0.977, 11.568], [-9.031, -8.143, 11.556], [-3.006, -0.978, 11.559], [-6.02, -8.143, 11.565], [-3.013, -8.145, 11.546], [-7.521, -4.795, 11.677], [-4.511, -4.794, 11.677], [-7.523, -11.96, 11.677], [-1.502, -4.797, 11.677], [-4.517, -11.962, 11.688], [-10.533, -11.96, 11.68], [-9.026, -3.118, 12.116], [-6.01, -3.116, 12.125], [-9.032, -10.281, 12.116], [-3.001, -3.117, 12.114], [-6.019, -10.282, 12.128], [-3.015, -10.283, 12.111], [-9.024, -6.141, 12.868], [-6.018, -6.143, 12.863], [-9.021, -13.304, 12.873], [-3.01, -6.144, 12.86], [-6.022, -13.309, 12.88], [-3.008, -13.305, 12.87], [-7.516, -4.493, 13.485], [-4.509, -4.51, 13.49], [-7.526, -11.644, 13.474], [-1.496, -4.517, 13.5], [-4.523, -11.678, 13.517], [-10.535, -11.656, 13.496], [-9.023, -1.174, 13.436], [-6.0, -1.159, 13.447], [-9.033, -8.34, 13.422], [-3.011, -1.172, 13.422], [-6.021, -8.321, 13.442], [-3.014, -8.342, 13.385], [-7.519, -0.412, 13.865], [-4.503, -0.401, 13.901], [-7.528, -7.572, 13.875], [-1.498, -0.407, 13.868], [-4.512, -7.564, 13.861], [-10.54, -7.568, 13.857], [-9.018, -4.171, 14.193], [-6.012, -4.174, 14.2], [-9.033, -11.325, 14.195], [-3.0, -4.185, 14.186], [-6.026, -11.322, 14.22], [-3.012, -11.33, 14.203], [-7.516, -2.503, 14.537], [-4.494, -2.514, 14.528], [-7.538, -9.661, 14.549], [-1.49, -2.512, 14.53], [-4.508, -9.659, 14.529], [-10.547, -9.651, 14.52], [-10.996, -13.629, 16.077], [-16.537, -12.434, 16.333], [-12.602, -11.015, 16.927], [-11.848, -17.266, 17.001], [-17.745, -15.892, 16.89], [-14.541, -14.802, 16.373], [-11.933, -20.855, 16.037], [-17.957, -19.478, 16.526], [-14.937, -18.346, 16.794], [-12.377, -24.104, 17.079], [-18.196, -22.999, 16.856], [-15.123, -21.742, 16.19], [-12.612, -13.226, 19.305], [-9.32, -12.076, 19.372], [-15.112, -10.87, 19.452], [-13.481, -16.736, 19.542], [-10.249, -15.467, 19.488], [-15.848, -14.407, 19.367], [-13.972, -20.398, 19.167], [-10.787, -19.143, 19.399], [-16.674, -17.929, 19.472], [-14.74, -23.864, 19.552], [-11.37, -22.582, 19.536], [-17.172, -21.511, 19.401], [-10.382, -13.676, 22.091], [-16.151, -12.482, 22.091], [-12.89, -11.288, 22.091], [-11.134, -17.257, 22.091], [-16.903, -16.063, 22.091], [-13.642, -14.869, 22.091], [-11.887, -20.839, 22.091], [-17.655, -19.645, 22.091], [-14.395, -18.451, 22.091], [-12.639, -24.421, 22.091], [-18.408, -23.227, 22.091], [-15.147, -22.033, 22.091], [-12.305, -13.278, 24.849], [-9.044, -12.084, 24.849], [-14.813, -10.89, 24.849], [-13.057, -16.859, 24.849], [-9.797, -15.665, 24.849], [-15.565, -14.471, 24.849], [-13.81, -20.441, 24.849], [-10.549, -19.247, 24.849], [-16.318, -18.053, 24.849], [-14.562, -24.023, 24.849], [-11.302, -22.829, 24.849], [-17.07, -21.635, 24.849]]}, "work_of_adhesion_is_capped": "The calculated work to part is larger than the metal's own work of cohesion, so the work of adhesion is the latter. The work to part is the interface's, and a margin of under about 0.1 J/m² doesn't settle which would break first.", "run_times": ["search of a film's placings with PET-MAD (192 atoms): 91 s on 16 vCPUs (AMD EPYC).", "r²SCAN+rVV10 relaxation of a slab, 5 runs (48 to 192 atoms): 44 to 774 s each on 16 vCPUs (AMD EPYC, Intel Xeon)."]}